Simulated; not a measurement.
{"formula": "Ra2YbAmO6", "space_group": "Fm-3m", "property": "magnetic ordering temperature, exchange couplings and magnons", "method": {"name": "r²SCAN linear response, with a classical Monte Carlo", "program": "The DFT code and UppASD 6.0.2", "known_error": "Our tests had too few crystals with such spins to give its error."}, "notes": ["These values belong to the calculated collinear order, which may well not be the real one, and another order would have others.", "Because of the f moments of Am and Yb, none of the figures below is given as a value.", "The spins are turned slightly, with all the electrons free to relax, and the energy is mapped on E = −Σ J e·e over pairs of unit vectors, so a positive J favours parallel spins.", "The response is on a k-mesh of 98 points, with 212 empty bands and a smearing of 0.05 eV.", "The Curie–Weiss temperature is much rougher than an ordering temperature, and can have the wrong sign where couplings compete.", "The remaining notes are on the crystal's structure and ground state.", "Nearly all the compounds of Am and Ra from which the hull is built are copies of like elements' compounds, so a missing competing phase is likelier than usual.", "r²SCAN binds trivalent Yb too weakly, by about 0.6 eV for each Yb atom beyond its usual error, and divalent YbCl₂ by 0.4, in our tests against measurement. It also puts Yb's filled 4f levels too high, which narrows the gap of a compound of divalent Yb or closes it.", "A partly filled 5f shell has several states in r²SCAN, and a calculation can end in one that is up to 0.1 eV per atom above the lowest, with another gap and another ranking of the magnetic orders. In our tests against measurement, r²SCAN bound trivalent americium too weakly, by about 0.8 eV for each Am atom, and tetravalent by 0.4. So it can make americium divalent where it really isn't.", "The ground state's moments on americium are the spins alone, without the orbital moments that spin–orbit coupling brings. In trivalent americium, the usual kind, the orbital moment cancels the spin, so americium may really have no moment.", "r²SCAN puts the filled 5f levels of americium too high and the empty ones too low, so the real gap may be much wider than r²SCAN's, as it was by 1.5 to 2 eV in our tests of three dioxides.", "r²SCAN can choose the wrong magnetic order, or give one to a crystal that really has none."], "caution": "Some of these results are doubtful; see the notes after them.", "structure": {"cell": {"a": 8.692}, "sites": [["Ra", "8c", 0.25, 0.25, 0.25], ["Yb", "4a", 0, 0, 0], ["Am", "4b", 0.5, 0.5, 0.5], ["O", "24e", 0.2544, 0, 0]], "relaxed_in": "r²SCAN", "starting_structure": "a guess, made by putting other elements into another crystal's structure, with its cell estimated from like compounds, by learned potentials and a fit to DFT's volumes"}, "values": {"curie_temperature_K": null}, "ground_state": {"method": "r²SCAN", "program": "dft", "energy_above_hull_meV_per_atom": 0, "magnetic_order": "ferrimagnetic"}, "notes_on_the_results": {"notes": ["In this calculation it is an insulator. Its spins are Yb 0.99 and Am 4.06 μB, with what they induce around them. Spin–orbit coupling is left out, and the functional describes the f moments of Am and Yb badly, so what follows may be far from the truth.", "The chief couplings in meV, each with the first atom's number of such neighbours and how their spins lie: Yb–Am +0.68 (3 at 4.35 Å, parallel), +0.32 (3 at 4.35 Å, opposed); Yb–Yb −0.02 (12 at 6.15 Å, parallel); Am–Am −0.17 (6 at 6.15 Å, 67% opposed), +0.07 (6 at 6.15 Å, 33% opposed), −1.88 (6 at 8.69 Å, opposed).", "All of one atom's couplings add up to: Yb +0.69, Am +11.2 meV. In such a sum each counts as positive where it favours this order. The model fades them out between 7 and 14 Å, and each sum is of the faded ones, though the chief couplings are given whole. Pairs that the crystal's symmetry relates have different couplings in this order, which no Heisenberg model on a rigid lattice would give. The couplings are therefore averaged for all but the magnons, and then add up to: Yb −0.37, Am +9.74 meV. In the model, parallel spins lie 3.5 meV per spin above this order, with the structure held.", "Cooled in UppASD, the model ends in a spiral or canted state, 0.22 meV per spin below this order. That gain is 8.7% of the cooled state's energy. In that state the Yb–Am pairs at 4.35 Å that are opposed in this order have a mean cosine of +0.15, and the Yb–Am pairs at 4.35 Å that are parallel in this order have a mean cosine of +0.15.", "In a classical Monte Carlo (UppASD) the cooled state orders at 28 K, against 38 K in mean field. That state isn't the collinear order that was calculated. Couplings from small turns may not hold so far from the calculated order, so they suggest only that turning some spins would lower it. The order's stiffness depends on distant couplings, which fade out of the model between 7 and 14 Å, so the Monte Carlo's figure is rough. The Curie–Weiss temperature is −33 K for these classical spins. In a ferrimagnet the Curie–Weiss temperature describes only the susceptibility far above the transition, and says little about the transition itself.", "In our tests this response put near neighbours' couplings up to about 4 meV too far in favour of the order that it started from. With couplings as weak as these, that can decide whether the order is stable, and raise its temperature and its magnons' energies and speeds.", "With the same couplings, quantum spins that all had one S would have mean-field and Curie–Weiss temperatures (S + 1)/S times as large as these classical ones. But the model's moments differ in size, and if the real spins do too, no such factor holds.", "The remaining notes are on the crystal's structure and ground state.", "Against the structure on which the magnetic orders were first compared, the lowest one's relaxation strains the crystal by up to 1.4%.", "A further run with spin–orbit coupling ended with markedly other moments than the ground state's, which may or may not be the coupling's doing."]}, "run_times": {"this_property": ["r²SCAN single point (20 atoms, 63 k-points, spin-polarised, light settings): 84 s on 16 vCPUs (Intel Xeon).", "r²SCAN single point with exchange couplings (20 atoms, 98 k-points, spin-polarised): 29 min on 16 vCPUs (Intel Xeon).", "UppASD, classical Heisenberg Monte Carlo temperature scan with the model's ground state and spin waves (4 spins and 292 couplings per cell, supercells of some thousands of spins): 35 s on 16 vCPUs (AMD EPYC).", "Together these used 8.2 vCPU-hours."]}}